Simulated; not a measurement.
{"series": "SiH2OCH(CH2N(CH3)2)(CH3)*, on the clean faces of conductors", "what_changes": "the face", "about": "These values are gathered from the members' own records, and the series may have further members that aren't given here. A pair of members is compared in the methods that have both. The methods disagree on it if two put it in opposite orders, each by more than any stated margin, and it's otherwise too close to tell if one is within that margin. Signs are counted likewise. A percentage is null where the mean size is within the margin. Agreement between methods doesn't show that they're right.", "quantities": [{"quantity": "the energy of 5 CH4(g) + NH3(g) + H2O(g) + SiH4(g) → SiH2OCH(CH2N(CH3)2)(CH3)* + 7.5 H2(g), in eV", "methods_and_checks": ["Plane-wave PAW DFT. rev-vdW-DF2 made the structures and vibrations, from starts that learned potentials proposed, and r²SCAN+rVV10, optB88-vdW and RPBE are single points on those structures. optB88-vdW is close kin to rev-vdW-DF2, so their agreement shows little, and RPBE has no dispersion, so it binds large fragments too weakly. A star marks what is adsorbed. Each fragment is alone in its cell on a clean face, where a film that grows is crowded and rough. Energies are electronic, with no zero-point energy unless they say so. Against 9 binding energies of H, O and small molecules on Ru, Rh and Ir, derived from measurements, the mean absolute error was 0.33 eV (29% of the mean size) in rev-vdW-DF2, 0.49 (43%) in r²SCAN+rVV10, 0.33 (29%) in optB88-vdW and 0.29 (25%) in RPBE. In rev-vdW-DF2, all of them were too strong. RPBE's error is mostly that of NH₃ and two alkanes, which it binds too weakly or not at all. In rev-vdW-DF2, 7 differences between them of over 0.2 eV (0.61 on average) were 25% off, and 100% had the right sign. So rev-vdW-DF2 missed our pass mark (0.2 eV and 25%, with differences under 50% off and 85% right in sign). Trends between faces are barely tested. No measured case had a halogen, a precursor or a large ligand, or was on Mo or a compound."], "members": [{"member": "Cu(111)", "rev-vdW-DF2": 2.72, "r²SCAN+rVV10": 2.81, "optB88-vdW": 2.57, "RPBE": 5.73}, {"member": "Ni(111)", "rev-vdW-DF2": 1.54, "r²SCAN+rVV10": 1.71, "optB88-vdW": 1.51, "RPBE": 4.73}, {"member": "NiSi(010)", "rev-vdW-DF2": 1.87, "r²SCAN+rVV10": 1.99, "optB88-vdW": 1.9, "RPBE": 5.13}, {"member": "NiSi(111)", "rev-vdW-DF2": 2.16, "r²SCAN+rVV10": 2.44, "optB88-vdW": 2.07, "RPBE": 5.26}, {"member": "NiSi₂(111)", "rev-vdW-DF2": 2.33, "r²SCAN+rVV10": 2.68, "optB88-vdW": 2.16, "RPBE": 5.22}, {"member": "δ-Ni₂Si(100)", "rev-vdW-DF2": 0.95, "r²SCAN+rVV10": 1.11, "optB88-vdW": 0.9, "RPBE": 3.95}], "agreement": {"margin": 0.05, "all methods but RPBE": {"on_each_member's_sign": {"agree": 6, "disagree": 0}, "on_each_pair's_order": {"agree": 15, "disagree": 0}}, "all methods": {"on_each_member's_sign": {"agree": 6, "disagree": 0}, "on_each_pair's_order": {"agree": 14, "disagree": 0, "too_close_to_tell": 1}}, "r²SCAN+rVV10 against rev-vdW-DF2": {"on_each_member's_sign": {"agree": 6, "disagree": 0}, "on_each_pair's_order": {"agree": 15, "disagree": 0}, "mean_difference": 0.195, "mean_absolute_difference_as_percent_of_the_mean_size": 10.1, "mean_absolute_difference_in_changes_between_members_as_percent_of_their_mean_size": 15.6}, "optB88-vdW against rev-vdW-DF2": {"on_each_member's_sign": {"agree": 6, "disagree": 0}, "on_each_pair's_order": {"agree": 15, "disagree": 0}, "mean_difference": -0.0767, "mean_absolute_difference_as_percent_of_the_mean_size": 4.5, "mean_absolute_difference_in_changes_between_members_as_percent_of_their_mean_size": 12.2}, "RPBE against rev-vdW-DF2": {"on_each_member's_sign": {"agree": 6, "disagree": 0}, "on_each_pair's_order": {"agree": 14, "disagree": 0, "too_close_to_tell": 1}, "mean_difference": 3.07, "mean_absolute_difference_as_percent_of_the_mean_size": 159.5, "mean_absolute_difference_in_changes_between_members_as_percent_of_their_mean_size": 21.8}}}]}